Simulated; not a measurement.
{"molecule": "SeH(hmds)", "what": "The cross section and rate for the ionisation of (bis(trimethylsilyl)amido)hydridoselenium by electrons, with its polarisability, in the gas", "formula": "C6H19NSeSi2", "ligands": {"hmds": "bis(trimethylsilyl)amido"}, "about": "Each species is calculated as one molecule in vacuum, in its lowest form found. Molecules are chosen to fill series, and some have never been made.", "series": ["The ions of MH(hmds), in the gas", "The ions of SeHX, in the gas"], "method": {"structure": "The lowest form found of the neutral, a singlet, from starts that the learned potential OrbMol-v2 proposed. It was relaxed in ωB97X-D3(BJ), in PySCF.", "cross_section": "The binary-encounter-Bethe (BEB) model of Kim and Rudd (Phys. Rev. A 50, 3954), a formula with no fitted constant, on the binding and kinetic energies of Hartree–Fock orbitals from PySCF 2.15.1. Those are in def2-TZVP. The level with the largest share (95%) of the orbital that ωB97X-D3(BJ)'s ion lacks is moved to ωB97M-V's vertical ionisation energy, as is any that lies above that, and the others keep Hartree–Fock's energies, which are often too deep. The rates depend strongly on those levels, so they're rougher than the peak. It's the total over all the ions that a collision gives, but leaves out excitation followed by autoionisation. Orbitals of like energies are listed together. Atoms beyond Ne have that basis uncontracted, and SBKJC core potentials, after Huo and Kim (Chem. Phys. Lett. 319, 576). Ionisation from those cores is left out.", "on_G₀W₀'s_levels": "The same sum, on ωB97X-D3(BJ)'s orbitals in that basis, with their binding energies from PySCF's G₀W₀ (density-fitted, by analytic continuation), and with no level moved. Each estimates a band of the photoelectron spectrum, without spin–orbit coupling, though beyond about 20 eV a real band often breaks up into satellites. Levels that DFT puts deeper than 40 eV only keep DFT's energies, and are marked so. A level's make-up is Löwdin's, in the free atoms' orbitals.", "dipole_and_polarisability": "ωB97M-V without its VV10 term, in PySCF, with all electrons in x2c-TZVPPall and diffuse functions. The polarisability is the electronic part alone, from the dipole in small static fields."}, "checks_against_measurements": ["On 13 measured peak cross sections of main-group molecules (etchants, CO2 and halides of Si, Ga, Ge and Sn), BEB on Hartree–Fock's levels is off by a mean of 1.54 Å² (20.6%), and it misses the limits that were set beforehand (20% in values, 50% in their differences, and 85% of those with the right sign). Its mean signed error is -9.8%, and its largest is 3.71 Å². Its differences between related molecules are 38% off, and 10 of the 11 that are clearly not zero have the right sign. On those 13, BEB on G₀W₀'s levels is off by 22.7%, and misses the limits too. On 7 more (alcohols, oxides of nitrogen and C2H2), which are too few to judge, the two are off by 12.5% and 20.6%, or 16.1% and 19.5% with a rough value for SiMe4.", "The rates, and the cross sections away from the peak, aren't checked.", "On 240 measured photoelectron bands up to 20 eV, of 50 small closed-shell molecules with no metal (matched in order), G₀W₀ is off by a mean of 0.24 eV (1.6%) and at most 1.0 eV, which passes the limit of 3% that was set beforehand. On 58 measured first bands of closed shells, many with heavy atoms, G₀W₀ is off by a mean of 0.15 eV (1.3%) and at most 0.5 eV, which passes the limit of 3% that was set beforehand. Radicals' aren't checked.", "On 16 measured polarisabilities (of hydrides, halides, three metallocenes and OsO4), ωB97M-V is off by a mean of 0.31 Å³ (3.6%), which passes the limit of 6% that was set beforehand, as do its trends. It had no case like this one, so this counts as unchecked."], "vertical_ionisation_energy_eV": {"ωB97M-V": 8.61, "PBE0-D3(BJ)": 8.37, "r²SCAN-D4": 8.17, "B2GP-PLYP-D3(BJ)": 8.56}, "Hartree–Fock_orbitals_[binding_eV,kinetic_eV,electrons]": [[9.2, 19.3, 2, "moved to the ionisation energy"], [10.1, 37.4, 2], [11.5, 29.6, 4], [11.7, 28.5, 2], [12.1, 25.7, 2], [13.3, 28.4, 2], [13.4, 31.8, 2], [14.2, 26.7, 8], [14.6, 25.5, 4], [15.1, 24.0, 8], [15.7, 23.0, 6], [16.5, 22.3, 2], [18.6, 26.0, 2], [24.0, 22.3, 2], [25.0, 33.0, 8], [26.2, 28.2, 4], [31.1, 39.1, 2], [304.6, 435.9, 12], [422.9, 601.9, 2]], "BEB_cross_section_Å²": {"10 eV": 0.357, "12 eV": 1.2, "15 eV": 3.75, "20 eV": 10.8, "30 eV": 20.6, "50 eV": 28.2, "70 eV": 29.6, "100 eV": 28.4, "200 eV": 22.0, "500 eV": 12.7, "1000 eV": 7.61}, "its_peak": {"eV": 70, "Å²": 29.6}, "BEB_rate_coefficient_for_Maxwellian_electrons_m³_per_s": {"kT = 2 eV": {"value": 7.5e-16, "with_the_methods'_highest_and_lowest_ionisation_energies": [7.5e-16, 8.9e-16]}, "kT = 3 eV": {"value": 5.9e-15, "with_the_methods'_highest_and_lowest_ionisation_energies": [5.9e-15, 6.4e-15]}, "kT = 5 eV": {"value": 3.9e-14, "with_the_methods'_highest_and_lowest_ionisation_energies": [3.9e-14, 4e-14]}, "kT = 10 eV": {"value": 2e-13, "with_the_methods'_highest_and_lowest_ionisation_energies": [2e-13, 2.1e-13]}}, "on_G₀W₀'s_levels": {"G₀W₀_levels_[binding_eV,kinetic_eV,electrons,make-up]": [[8.7, 20.1, 2, "88% Se 4p"], [9.1, 39.3, 2, "54% N 2p, 29% C 2p"], [10.8, 30.0, 6, "65% C 2p"], [11.3, 27.3, 2, "42% C 2p"], [12.2, 32.6, 2, "41% C 2p, 27% N 2p"], [12.4, 27.7, 2, "24% Se 4p, 24% C 2p"], [13.4, 27.4, 8, "54% C 2p, 37% H 1s"], [13.8, 26.0, 4, "59% C 2p, 37% H 1s"], [14.2, 24.1, 8, "55% C 2p, 32% H 1s"], [14.6, 23.0, 6, "52% C 2p, 28% H 1s"], [15.2, 23.1, 2, "38% C 2p"], [16.7, 25.7, 2, "39% N 2p, 24% C 2p"], [20.9, 27.3, 2, "42% Se 4s"], [21.9, 33.8, 8, "51% C 2s, 37% H 1s"], [22.8, 27.3, 4, "44% C 2s, 30% H 1s"], [26.1, 36.5, 2, "48% N 2s"], [278.7, 435.5, 12, "99% C 1s", "DFT's"], [391.7, 601.4, 2, "100% N 1s", "DFT's"]], "BEB_cross_section_Å²": {"10 eV": 0.439, "12 eV": 1.72, "15 eV": 5.4, "20 eV": 13.5, "30 eV": 24.4, "50 eV": 32.3, "70 eV": 33.4, "100 eV": 31.8, "200 eV": 24.4, "500 eV": 13.9, "1000 eV": 8.34}, "its_peak": {"eV": 67, "Å²": 33.4}, "BEB_rate_coefficient_for_Maxwellian_electrons_m³_per_s": {"kT = 2 eV": 1e-15, "kT = 3 eV": 7.7e-15, "kT = 5 eV": 4.9e-14, "kT = 10 eV": 2.5e-13}, "agreement": "Its first level, at 8.75 eV, is 2% above ωB97M-V's vertical ionisation energy without its spin–orbit shift. Its peak is 13% above that on Hartree–Fock's levels, and its rate at kT = 3 eV is 31% above theirs."}, "in_ωB97M-V": {"dipole_moment_D": 0.61, "mean_polarisability_Å³": 23.3}, "atoms_in_ωB97X-D3(BJ)_Å": "Se 0.000 0.000 0.000; H -1.444 -0.204 -0.222; C -1.776 3.059 0.064; Si -0.004 2.925 -0.525; C 0.300 4.296 -1.759; C 1.159 3.181 0.916; N 0.267 1.352 -1.233; Si 0.647 0.709 -2.812; C 2.211 -0.312 -2.721; C 0.919 2.073 -4.062; C -0.766 -0.356 -3.421; H -1.998 2.332 0.860; H -2.480 2.886 -0.766; H -1.968 4.067 0.466; H -0.389 4.263 -2.615; H 1.331 4.301 -2.141; H 0.136 5.253 -1.237; H 1.000 4.178 1.361; H 1.005 2.430 1.706; H 2.209 3.121 0.586; H 3.061 0.305 -2.387; H 2.458 -0.721 -3.714; H 2.106 -1.156 -2.023; H 1.174 1.594 -5.022; H 0.022 2.687 -4.226; H 1.752 2.738 -3.792; H -0.921 -1.238 -2.783; H -1.707 0.218 -3.449; H -0.559 -0.713 -4.444", "run_times": ["ωB97X-D3(BJ) relaxations of a neutral species, with its vibrations, and its single points in four functionals and with spin–orbit coupling, and its ions at that structure, its Hartree–Fock orbitals and its dipole in small fields, in PySCF (29 atoms): 1,851 s on 16 vCPUs (AMD EPYC).", "ωB97X-D3(BJ) single points of a neutral and its cation, with the neutral's Hartree–Fock orbitals and G0W0 levels, in PySCF (29 atoms): 316 s on 16 vCPUs (Intel Xeon)."]}